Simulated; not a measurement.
{"material": "amorphous Al₇₄Si₂₆ oxide", "nominal_atomic_percent": {"Al": 28.14, "O": 61.98, "Si": 9.89}, "how_its_cells_were_made": "The learned potential PET-MAD-S 1.6 cooled 6 melts of about 100 atoms (starting temperature 3900 to 4200 K) at 85 to 93 K/ps, with its pressure corrected to DFT's, to 45% of their starting temperature, and then to 300 K in a few ps. VASP, in r²SCAN+rVV10 without spin, then relaxed each glass's atoms and volume at 0 K. Springs kept the hot anions from pairing. So fast a quench leaves more disorder than a real glass has, and the composition may really crystallise or unmix.", "cells": 6, "density": {"method": "The volume that VASP's r²SCAN+rVV10 gave after the learned potential's quench.", "known_error": "It was 4% from the measured density (root mean square) in 45 oxide glasses and dense films.", "g_per_cm3": 2.9}, "thermal_conductivity": {"method": "Calculated by the harmonic theory of Allen and Feldman, in r²SCAN+rVV10 without spin, by our plane-wave PAW DFT code. That relaxed each cell's atoms again at its volume, to 0.003 eV/Å, and found its force constants by perturbation theory, at 500 eV and Γ. They were interpolated to 4×4×4 wavevectors, with the long-ranged forces of the Born charges. A mode's diffusivity sums its couplings to the others by the heat flux, and we gave that sum's delta function a Gaussian's standard deviation of 1.5 to 1.6 meV, which is four spacings of the lower half of the modes. The modes have Bose–Einstein statistics, and the structure is frozen at every temperature. Anharmonicity, the long free paths of sound waves, any electrons' heat and a film's interfaces are left out.", "known_error": "It usually reads low, and it failed its check on films. For about 55 bulk oxide glasses at room temperature, it gave a median 0.8 of the measured value, and 0.65 to 1.1 for eight in ten. About a quarter of those were measured as diffusivities, which we multiplied by our own heat capacities. For 19 oxide and nitride films the median was 0.8 too, but that range was 0.5 to 1.6, and it predicted the changes between one laboratory's films no better than assuming none. In–Zn and In–Ga–Zn oxides read 0.45 to 0.75, and no oxide of Hf or Zr could be checked. Other temperatures are nearly unchecked, and the cold values can be much lower still, as Si₃N₄'s was at 100 K.", "numerical_tests": "In tests on three to fourteen oxide cells each, other k-points, a higher cutoff or HSE06 moved the value at 300 K by under 2%. Twice the atoms moved Al₂O₃'s by 2%, and SiO₂'s by −1 ± 8%. VASP's force constants, with our own sum, agreed within 3% in two cells.", "at_300_k_w_per_m_k": 1.21, "its_standard_error_over_the_cells": 0.03, "by_cell_at_300_k_w_per_m_k": {"1": 1.32, "2": 1.2, "3": 1.12, "4": 1.22, "5": 1.17, "6": 1.26}, "thermal_diffusivity_at_300_k_mm2_per_s": 0.543, "by_temperature_w_per_m_k": {"100 K": 0.488, "150 K": 0.752, "200 K": 0.954, "250 K": 1.1, "300 K": 1.21, "400 K": 1.36, "500 K": 1.44, "600 K": 1.5}}, "minimum_thermal_conductivity": {"method": "Cahill and Pohl's formula, for comparison, with the speeds of sound from Voigt's averages of VASP's r²SCAN+rVV10 elastic constants. For those a learned potential proposed how the ions follow a strain.", "known_error": "For about 75 oxides and nitrides, the value at 300 K was a median 1.0 times the measured one, and 0.7 to 1.6 for eight in ten. Such cells' Young's moduli average about a fifth under the measured ones, so the speeds are probably a tenth low.", "longitudinal_and_transverse_speeds_km_per_s": [7.34, 4.13], "at_300_k_w_per_m_k": 1.3, "at_high_temperature_w_per_m_k": 1.7}, "thermodynamics": {"method": "Our harmonic sums over the same r²SCAN+rVV10 modes of our DFT code, at constant volume.", "known_error": "They weren't checked against measurements. They leave out anharmonicity, expansion, the glass transition and the configurational entropy.", "heat_capacity_j_per_g_k": {"100 K": 0.234, "150 K": 0.402, "200 K": 0.549, "250 K": 0.672, "300 K": 0.771, "400 K": 0.913, "500 K": 1.0, "600 K": 1.06}, "vibrational_entropy_at_300_k_j_per_k_and_mole_of_atoms": 13.3, "zero_point_energy_mev_per_atom": 95.1}, "vibrations": {"method": "Our sums over the same harmonic r²SCAN+rVV10 modes and Allen–Feldman diffusivities of our DFT code, with the cells pooled. A participation ratio is 1 where all atoms share a mode's energy equally.", "known_error": "They weren't checked against measurements. In four cells of various glasses, VASP's wavenumbers agreed within about 5 cm⁻¹ (root mean square). So small a cell describes the lowest band poorly, and overstates a localised mode's participation ratio.", "columns": ["per cent of the modes", "their mean diffusivity in mm²/s", "per cent of the conductivity at 300 K", "their mean participation ratio at Γ", "per cent of the infrared intensity at Γ, by the Born charges of every cell"], "by_wavenumber_per_cm": {"0 to 100": [3.0, 1.14, 10.0, 0.35, 0.3], "100 to 200": [11.0, 0.727, 22.4, 0.49, 1.6], "200 to 300": [13.9, 0.61, 22.1, 0.49, 4.0], "300 to 400": [14.0, 0.551, 18.1, 0.49, 7.9], "400 to 500": [11.9, 0.468, 11.3, 0.47, 10.5], "500 to 600": [10.1, 0.401, 6.9, 0.41, 10.6], "600 to 700": [9.7, 0.33, 4.5, 0.37, 15.3], "700 to 800": [8.4, 0.266, 2.5, 0.3, 14.6], "800 to 900": [6.4, 0.226, 1.2, 0.19, 12.1], "900 to 1000": [5.3, 0.174, 0.6, 0.13, 8.8], "1000 to 1100": [3.4, 0.15, 0.2, 0.07, 6.4], "1100 to 1200": [2.7, 0.172, 0.2, 0.06, 7.4], "1200 to 1300": [0.3, 0.085, 0.0, 0.03, 0.7]}}, "dielectric_response": {"method": "Perturbation theory in r²SCAN+rVV10 by our DFT code, on a shifted 2×2×2 mesh, with the ions' part from the harmonic modes at Γ. One soft mode can dominate that part in a cell, so these are medians over every cell.", "known_error": "These weren't themselves checked against measurements. In 356 oxide cells both constants were a median 2% above those of a method in VASP, whose static constant erred by about 25% against measured oxides. That one was 1.6 to 1.8 times too high for five of nine films with much La or Zr, and only 0.4 to 0.6 of the four highest measured constants, those of Nb₂O₅, SrTa₂O₆, LaLuO₃ and a bismuth borate.", "electronic_dielectric_constant": 2.62, "static_dielectric_constant": 7.43, "mean_born_charges_e": {"Al": 2.76, "O": -1.76, "Si": 3.15}}, "run_times": ["r²SCAN+rVV10 relaxation, perturbation theory with a field and Allen–Feldman sums in our DFT code, 6 runs (97 to 100 atoms): 335 to 416 s each on 16 vCPUs (AMD EPYC)."]}